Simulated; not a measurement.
{"formula": "C2H2O4Pb", "space_group": "P2_12_12_1", "property": "band gap", "method": {"name": "HSE06, without phonons or spin–orbit coupling, but for the values that name the coupling", "program": "dft", "known_error": "In our tests on 56 compounds of Tl, Pb or Bi, HSE06 without spin–orbit coupling missed the measured gap by 0.5 eV on average, and was usually too wide."}, "notes": ["HSE06's band edges were sought on its k-mesh, at points where the ground state's bands lie at or near their edges, and where its own levels pointed to a narrower gap. So a place that symmetry doesn't fix is usually taken from those bands, and is only rough.", "The change that spin–orbit coupling makes to the gap is from HSE06 made self-consistent with it.", "In our tests on 16 gaps under 4 eV, HSE06 with the coupling was 0.2 eV narrower than measured on average, and it can be 1 eV narrower in an ionic crystal.", "Coordinates of k are in the reciprocal axes of the conventional cell."], "structure": {"cell": {"a": 6.413, "b": 7.418, "c": 8.629}, "sites": [["Pb", "4a", 0.07, 0.2355, 0.3336], ["H", "4a", -0.0238, 0.0161, 0.7852], ["H", "4a", 0.2479, 0.8092, 0.4866], ["C", "4a", 0.0687, 0.1009, 0.7065], ["C", "4a", 0.2528, 0.6603, 0.4879], ["O", "4a", 0.019, 0.7325, 0.8578], ["O", "4a", 0.1494, 0.579, 0.3864], ["O", "4a", 0.1397, 0.4137, 0.0924], ["O", "4a", 0.243, 0.944, 0.1859]], "relaxed_in": "r²SCAN+rVV10", "starting_structure": "a measured one from the Crystallography Open Database"}, "values": {"band_gap_eV": 5.21, "gap_type": "indirect, but nearly direct", "valence_top_at": "Γ", "conduction_bottom_at": "near k = (0, 0, 0.25)", "least_direct_gap_eV": 5.23, "least_direct_gap_at": "near k = (0, 0, 0.17)", "band_gap_with_spin_orbit_eV": 4.71, "least_direct_gap_with_spin_orbit_eV": 4.73}, "ground_state": {"method": "r²SCAN+rVV10", "program": "dft", "energy_above_hull_meV_per_atom": 133, "band_gap_eV": 4.13, "band_gap_with_spin_orbit_eV": 3.78, "magnetic_order": "none"}, "notes_on_the_results": {"notes": ["At their nearest, the two edges' k-points lie 0.18 Å⁻¹ apart."]}, "run_times": {"this_property": ["HSE06 single point with band energies, 2 runs (36 atoms): 48 s (12 k-points, bands at 3 k-points) and 1.8 min (3×3×3 k-mesh, bands at 10 k-points) on 16 vCPUs.", "HSE06+SOC single point with band energies (36 atoms, 12 k-points, bands at 3 k-points): 2.2 min on 32 vCPUs (AMD EPYC).", "Together these used 1.9 vCPU-hours."]}}